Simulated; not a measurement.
{"formula": "Ba4MgGe2N6", "space_group": "Fddd", "property": "band gap under pressure", "method": {"name": "r²SCAN, from cells of slightly less and more volume with the shape and atoms relaxed, at 0 K", "program": "dft", "known_error": "In our tests of r²SCAN on nine mostly stiff crystals without moments, the gap's dE/d ln V was on average 1.0 eV from the measured one and its dE/dP 7 meV per GPa, though a soft crystal's error per GPa can be many times that."}, "notes": ["The remaining notes are on the crystal's structure and ground state.", "The gap in r²SCAN is typically 20 to 30% too narrow, by our tests."], "caution": "Some of these results are doubtful; see the notes after them.", "values": {"gap_slope_with_pressure_meV_per_GPa": 51.2, "gap_slope_with_log_volume_eV": -3.77, "least_direct_gap_slope_with_log_volume_eV": null, "hydrostatic_bulk_modulus_GPa": 73.7}, "structure": {"origin_choice": 2, "cell": {"a": 8.175, "b": 11.362, "c": 20.719}, "sites": [["Ba", "16g", 0.125, 0.125, 0.2936], ["Ba", "16g", 0.125, 0.125, 0.4761], ["Mg", "8a", 0.125, 0.125, 0.125], ["Ge", "16e", 0.4624, 0.125, 0.125], ["N", "16f", 0.125, 0.5011, 0.125], ["N", "32h", 0.0759, 0.3677, 0.4457]], "relaxed_in": "r²SCAN", "starting_structure": "a guess, made by putting other elements into another crystal's structure, and relaxing or resizing it with learned potentials"}, "ground_state": {"method": "r²SCAN", "program": "dft", "energy_above_hull_meV_per_atom": 0, "band_gap_eV": 2.25, "magnetic_order": "none"}, "notes_on_the_results": {"notes": ["With 2% less and more volume (steps of 0.02 in ln V), and the shape and atoms relaxed, the pressure changes by +1.55 and −1.40 GPa, which is a bulk modulus of 73.7 GPa. Each 1% of volume changes a by 0.25%, b by 0.45% and c by 0.30%.", "The r²SCAN gap changes by +72 meV when squeezed and by −79 meV when stretched, so dE/d ln V is −3.77 eV and dE/dP is 51.2 meV per GPa.", "The least direct gap changes by +43 meV when squeezed and by −82 meV when stretched. Those make no single slope. The squeezed side alone gives a dE/d ln V of −2.16 eV and the stretched side −4.11, and neither counts as a result."]}, "run_times": {"this_property": ["r²SCAN relaxation in a fixed cell, 6 runs (26 atoms, 96 k-points): from 19 s (3 steps) to 65 s (5 steps) on 16 vCPUs, summing to 3.2 min.", "r²SCAN single point with band energies, 3 runs (26 atoms, 24 k-points): from 9 s (bands at 24 k-points) to 13 s (bands at 25 k-points) on 16 vCPUs (AMD EPYC), summing to 34 s.", "Together these used 60 vCPU-minutes."]}}